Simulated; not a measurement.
{"step": "CCHCHC(C)CHC* → CCHCHCCHC* + C*", "face": "Rh(111)", "about": "Part of a network of reactions for the thermal atomic layer deposition of Rh on itself. The slab was cut from the crystal at rev-vdW-DF2's lattice (a = 3.811 Å), and is 6.6 Å thick, with its lowest 50% of atoms held. In rev-vdW-DF2's tests of this slab with Cl, CO and an adatom, a finer k-mesh than the energies' moved an energy of adsorption by up to 0.01 eV (0.6%), a wider cell (where the site was the same) by 0.04 eV (2.1%), and more held layers by 0.06 eV (3.0%), where the percentages are of those energies' mean size. The clean slab has no moment in rev-vdW-DF2, but r²SCAN+rVV10 has a magnetic state that is 3 meV an atom lower, which isn't used.", "method": "Plane-wave PAW DFT in our DFT code. rev-vdW-DF2 made the structures and vibrations, from starts that learned potentials proposed, and r²SCAN+rVV10, optB88-vdW and RPBE are single points on those structures. optB88-vdW is close kin to rev-vdW-DF2, so their agreement shows little, and RPBE has no dispersion, so it binds large fragments too weakly. A star marks what is adsorbed. Each fragment is alone in its cell on a clean face, where a film that grows is crowded and rough. Energies are electronic, with no zero-point energy unless they say so. The slab is Rh64, with its lowest 32 atoms held, in a cell of 1.01 nm² by 25 Å, with a dipole correction. Its k-mesh is 2×2 shifted for structures and 3×3 shifted for energies, which are extrapolated from a Gaussian smearing of 0.2 eV. Each energy had a search for lower electronic states. rev-vdW-DF2's also tested for a magnet, and the other methods have spin only where it found one. Wavenumbers are with the slab held still, so by the reduced mass the stretch of a bond to one of its atoms is too low, by up to about half where that atom is much the lighter. Reactants and products are each at their lowest found, and apart, from runs that aren't among those timed here. Atoms count as bonded within 1.22 times the sum of their covalent radii plus 0.1 Å, and hollows of different stacking aren't told apart.", "search": "The learned potential PET-MAD began 18 scans and 40 guesses with the bonds half made, and refined the lowest, which it also tried at 24 other places. Another learned potential climbed from 32 copies of the lowest tops. DFT tried 2 of the lowest paths, and a lower one may exist. Moves between sites and conformers are taken to be faster than the step. One calculator jumped between all these structures, which is the likely cause of any warning on its trajectory's energy.", "known_errors": ["Against 15 barriers of small molecules on Ru, Rh, Ir and NiAl, derived from measurements (three are those of functionals that match molecular beams, one of them RPBE), the mean absolute error was 0.41 eV (46% of the mean size) in rev-vdW-DF2, 0.50 (55%) in r²SCAN+rVV10, 0.35 (39%) in optB88-vdW and 0.16 (18%) in RPBE. On average rev-vdW-DF2 put the 7 from the gas 0.56 eV (77%) too low, the 5 splittings on the surface 0.29 eV (31%) too low and the 3 recombinations 0.28 eV (22%) too high. In rev-vdW-DF2, 29 differences between them of over 0.2 eV (0.87 on average) were 58% off, and 86% had the right sign. So rev-vdW-DF2 missed our pass mark (0.2 eV and 25%, with differences under 50% off and 85% right in sign). RPBE met it. Trends between faces are barely tested. No measured case had a halogen, a precursor or a large ligand, or was on Mo or a silicide.", "A random 162 steps were searched again on PET-MAD alone, about three times as hard and from another seed. In rev-vdW-DF2 its top was over 0.1 eV lower (about 14% of a typical barrier) in 24, and that much higher in 11. Only 10 of the lower ones were converged saddles that lead to the products, and those were at most 0.5 eV lower.", "As a test of the program alone, VASP made r²SCAN+rVV10 single points on the same structures for 1099 steps of smaller fragments without spin. Its barriers differed from our DFT code's by a mean 0.004 eV (0.6% of their mean size), and by at most 0.03."], "outcome": "The top is a saddle that was converged on DFT's forces, with a negative curvature along its mode. DFT relaxations from its two sides gave the structures before and after it. Those could stop at 0.05 eV/Å, so either may be a shelf and no true minimum.", "top_above_the_reactants_eV": {"rev-vdW-DF2": 1.19, "r²SCAN+rVV10": 1.19, "optB88-vdW": 1.19, "RPBE": 1.22, "range": "0.03 eV, 3% of their mean size (0.00 eV without RPBE)"}, "reaction_energy_eV": {"rev-vdW-DF2": 0.17, "r²SCAN+rVV10": -0.02, "optB88-vdW": 0.27, "RPBE": 0.36, "range": "0.38 eV, 185% of their mean size (0.29 eV without RPBE)", "signs": "too near zero to tell"}, "rates": {"about": "By transition-state theory, at kT/h over the highest in free energy of the top and the two sides, with no tunnelling, diffusion or count of equivalent paths. Where two fragments meet, a constant is per site, and is to be multiplied by both coverages. The adsorbate's atoms vibrate harmonically on a rigid slab, with imaginary modes and those under 50 cm⁻¹ raised to that, which understates the entropy of what is loosely bound.", "°C": [200, 300, 400], "forward": {"rev-vdW-DF2_zero_point_change_to_the_top_eV": -0.06, "rev-vdW-DF2_prefactor_over_the_top_at_300_°C_per_s": "6.1e+12", "log10_rate_constant_per_s": {"rev-vdW-DF2": [0.7, 2.9, 4.4], "r²SCAN+rVV10": [0.7, 2.8, 4.4], "optB88-vdW": [0.7, 2.9, 4.4], "RPBE": [0.4, 2.6, 4.1], "range": [0.3, 0.3, 0.3], "range_without_RPBE": [0.0, 0.1, 0.0]}}, "backward": {"rev-vdW-DF2_zero_point_change_to_the_top_eV": -0.01, "rev-vdW-DF2_prefactor_over_the_top_at_300_°C_per_s": "8.7e+12", "log10_rate_constant_per_s": {"rev-vdW-DF2": [2.2, 4.1, 5.4], "r²SCAN+rVV10": [0.1, 2.4, 4.0], "optB88-vdW": [3.2, 4.9, 6.2], "RPBE": [3.8, 5.4, 6.6], "range": [3.7, 3.0, 2.6], "range_without_RPBE": [3.1, 2.5, 2.2]}}}, "in_rev-vdW-DF2": {"apart": {"CCHCHC(C)CHC*": "C to 3 Rh (×3); C to 1 Rh (×2)", "C*": "C to 3 Rh", "CCHCHCCHC*": "C to 3 Rh (×3); C to 1 Rh (×3)"}, "along_the_path": {"before": {"eV_against_the_top_on_the_structures_mesh": -1.21, "parting_C6–C7_Å": 1.46, "bonded": "C to 3 Rh (×3); C to 1 Rh (×2)"}, "top": {"eV_against_the_top_on_the_structures_mesh": 0.0, "parting_C6–C7_Å": 2.33, "bonded": "C to 3 Rh (×3); C to 1 Rh (×2)"}, "after": {"eV_against_the_top_on_the_structures_mesh": 0.0, "parting_C6–C7_Å": 2.47, "bonded": "C to 3 Rh (×3); C to 1 Rh (×2)"}}, "at_the_top": {"bonds_to_the_slab_Å": {"C1–Rh(s)": [1.97, 1.98, 2.05], "C6–Rh(s)": [2.07], "C7–Rh(s)": [1.84, 1.9, 2.01], "C8–Rh(s)": [2.26], "C10–Rh(s)": [1.97, 2.0, 2.0]}, "own_bonds_Å": {"C1–C2": 1.42, "C2–C4": 1.39, "C4–C6": 1.41, "C6–C8": 1.43, "C8–C10": 1.44}, "bader_charge_e": -0.95, "bader_charges_e": {"C1": -0.33, "C2": 0.0, "C4": 0.02, "C6": -0.11, "C7": -0.34, "C8": -0.04, "C10": -0.33}, "work_function_eV": {"clean": 5.43, "with_it": 4.72}, "d_band_centre_of_the_bonded_atoms_when_clean_eV": -1.77, "largest_move_of_a_slab_atom_Å": 0.25, "wavenumbers_cm-1": "31 210 221 304 359 382 388 413 430 483 507 516 544 601 619 721 745 806 874 1022 1088 1117 1130 1186 1281 1381 1413 3018 3046 3081", "structure_Å": "C1 0.00 0.00 1.33; C2 -0.34 0.19 2.70; H3 -0.38 -0.66 3.39; C4 -0.60 1.50 3.09; H5 -0.90 1.75 4.11; C6 -0.45 2.49 2.11; C7 1.67 2.55 1.13; C8 -0.69 3.90 2.18; H9 -1.30 4.31 3.00; C10 0.00 4.78 1.28; Rh(s) 1.42 -0.67 0.12; Rh(s) 0.06 1.74 0.25; Rh(s) -1.35 -0.65 0.05; Rh(s) 2.88 1.66 0.07; Rh(s) 1.47 4.12 0.09; Rh(s) -1.39 4.04 0.04; Rh(s) 0.04 6.41 0.17"}}, "doubts": ["Some of these results are doubtful; see the notes after them."], "notes_on_the_results": {"doubts": ["On a rigid slab the saddle has no imaginary mode, so its lowest one is left out of the rates."]}, "run_times": ["a search for a fragment's poses with the learned potential PET-MAD (74 atoms): 777 s on 16 vCPUs (Intel Xeon).", "a search for a step's saddles with the learned potential PET-MAD (74 atoms): 297 s on 16 vCPUs (AMD EPYC).", "rev-vdW-DF2 search for a saddle and its ends in our DFT code, with the learned potential PET-MAD choosing the steps (74 atoms): 1,942 s on 16 vCPUs (Intel Xeon).", "rev-vdW-DF2 relaxation of a slab in our DFT code (64 atoms): 27 s on 16 vCPUs (AMD EPYC).", "rev-vdW-DF2 single point on a slab in our DFT code, with a search for lower electronic states, 3 runs (64 to 74 atoms): 18 to 339 s each on 16 vCPUs (AMD EPYC).", "r²SCAN+rVV10 single point on a slab in our DFT code, with a search for lower electronic states, 2 runs (64 to 74 atoms): 101 to 238 s each on 16 vCPUs (AMD EPYC, Intel Xeon).", "optB88-vdW single point on a slab in our DFT code, with a search for lower electronic states, 2 runs (64 to 74 atoms): 40 to 46 s each on 16 vCPUs (AMD EPYC).", "RPBE single point on a slab in our DFT code, with a search for lower electronic states, 2 runs (64 to 74 atoms): 29 to 214 s each on 16 vCPUs (AMD EPYC, Intel Xeon).", "searches for saddles and their ends with a learned potential, and not DFT (74 atoms): 25 s on one shared H100.", "rev-vdW-DF2 force constants of an adsorbate by finite differences in our DFT code, 2 runs (74 atoms): 438 to 990 s each on 16 vCPUs (AMD EPYC, Intel Xeon)."]}